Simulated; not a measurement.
{"material": "amorphous SiO₂/largely crystalline HfO₂ with an oxide layer of 75% Ti and 25% Ta", "family": "dipole layers between amorphous silica and largely crystalline hafnia", "design": {"dopant": "Ti", "codopant": "Ta", "share": 25}, "added_cations_1e14_per_cm2": {"Ta": 1.81, "Ti": 5.44}, "method": "Learned potentials made this structure. NEP89 quenched the two films, and PET-MAD relaxed them, and then, with every mass set to 25 u, melted the middle of the stack at 5000 K, held it at 3200 K for 4.5 ps, cooled it to 1400 K in 9 ps and then to 100 K, and relaxed it. r²SCAN at 500 eV (PAW, Γ point, dipole correction) then relaxed it for up to 12 steps, towards 0.12 eV/Å. Atoms tagged 0 stayed where the potentials put them, and those tagged 2 moved as one body. The undoped stacks' and crystalline oxides' values were calculated beforehand in the DFT code, with the same PAW files. A threshold shift is the vacuum step of a blank, which is the same stack with a layer of HfO₂, less this stack's.", "check_against_measurements": "This method missed its check: for six elements, differences between mean shifts were 0.32 V off, where 0.25 was allowed and predicting no change gives 0.44. That supports a large change's direction, and not its size. The other quantities are unchecked. Measured with Ti alone, in other stacks: about +0.25 V for 1 nm of its oxide (Maeng et al., Applied Physics Letters 96, 082905, 2010).", "limits": "There is no silicon channel, gate metal or fixed charge, and the layer was put at the interface by hand. The potentials have no explicit long-range electrostatics. PET-MAD's energies favour large dipoles more than r²SCAN's do, so it probably exaggerates differences between layers. The slab's free faces can set its gap. The melt's height is fixed by an assumed volume for each oxide, which the added thickness mostly repeats.", "note": "This is one small glass. Its step scatters from glass to glass by 0.6 to 1.2 V, depending on the layer, so only the mean of many is a prediction. A state's shares are as the DFT code divides it among the atoms, and another division would give other shares.", "zero_of_the_shifts": "The blank only adds HfO₂ to HfO₂, which should shift nothing, yet its vacuum step lies 0.26 ± 0.05 V from that of the stack with no layer, for an unknown cause. So the zero of these shifts is unsure by about that much, and those from the blank were mostly more negative than the measured ones.", "threshold_shift_of_all_cells_V": {"mean": -0.002, "standard_error": 0.066, "cells": 128, "mean_from_the_stack_with_no_layer": 0.263}, "r2SCAN": {"vacuum_step_hafnia_less_silica_eV": -1.923, "slab_gap_eV": 3.18, "highest_filled_state_shares": {"Si": 0.0, "O": 0.95, "Hf": 0.02, "Ta": 0.0, "Ti": 0.01}, "lowest_empty_state_shares": {"Si": 0.0, "O": 0.22, "Hf": 0.01, "Ta": 0.09, "Ti": 0.68}, "threshold_shift_V": -0.382, "largest_force_left_eV_per_angstrom": 0.127, "dopants": {"Ta": {"effective_coordination_number": 4.67, "oxygen_bond_angstrom": 1.92, "share_of_its_oxygens_on_Si": 0.18, "share_of_its_oxygens_on_Hf": 0.45}, "Ti": {"effective_coordination_number": 4.36, "oxygen_bond_angstrom": 1.87, "share_of_its_oxygens_on_Si": 0.52, "share_of_its_oxygens_on_Hf": 0.32}}, "Si_O_Si_bridges": 40, "oxygens_on_one_Si": 16, "O_O_bonds": 0}, "structure_from_the_learned_potentials": {"cell_angstrom": [10.5, 10.5, 29.0], "elements": "Si O Si Si Si O O Si O O Si O O O O O Si O Si O O O O Si O Si Si O O O O Si O O O Si Si Si O O O Si Si Si Si O Si O O O O O O Si O O Si O O O O O O O O O Si O O Si O O Hf Hf O O O O Hf O Hf O O O O O O O Hf O O O O Hf Hf O O O Hf Hf O O Hf Hf O O O Hf O O O O O O O Hf Hf O Hf O O O O O O O O Hf O Hf O Hf Hf O O Hf O Hf O Hf O Hf Hf O O O O O O O O Ta O Ti O Ti Ti O Ti O O O Ta O O Ti O Ti O", "tags": "0001010000011000011101010110001101000011101101101010110000110100111010112122212111221112112122221221222122112211222122111122111212112112212211111111111111111111111111111", "positions_angstrom": [[4.517, 4.554, 6.109], [3.075, 4.313, 6.802], [4.161, 9.939, 6.126], [6.377, 7.176, 10.695], [8.043, 7.101, 6.191], [4.185, 0.233, 10.167], [4.951, 3.144, 5.452], [3.866, 0.668, 8.607], [1.1, 3.578, 8.469], [8.564, 9.489, 8.557], [5.426, 1.963, 6.469], [10.358, 9.013, 10.302], [1.186, 10.04, 12.326], [9.339, 2.092, 8.197], [1.422, 2.11, 6.361], [8.844, 5.83, 5.595], [1.598, 0.598, 6.942], [6.28, 6.351, 12.109], [4.082, 9.265, 10.938], [7.839, 7.89, 10.551], [9.036, 8.365, 6.253], [4.619, 3.868, 12.601], [6.899, 2.22, 7.035], [1.581, 1.018, 12.925], [2.257, 0.732, 8.42], [8.049, 0.78, 12.424], [8.752, 9.193, 10.137], [7.51, 6.721, 7.689], [4.508, 1.939, 7.823], [8.569, 0.456, 6.3], [5.089, 0.001, 14.631], [0.744, 5.865, 12.685], [5.689, 4.797, 7.216], [4.194, 7.335, 17.661], [2.621, 10.382, 5.906], [6.006, 6.187, 7.988], [9.541, 4.578, 6.31], [8.461, 1.982, 6.816], [5.983, 6.077, 15.302], [6.002, 6.042, 9.583], [2.18, 5.247, 12.16], [9.264, 9.726, 7.09], [3.249, 4.567, 13.145], [7.058, 3.064, 15.139], [1.624, 3.633, 6.916], [2.582, 8.66, 10.682], [1.082, 8.753, 11.333], [5.227, 0.574, 5.654], [8.635, 10.351, 13.664], [0.638, 4.596, 6.051], [0.92, 2.234, 12.045], [5.017, 7.252, 7.267], [0.639, 7.297, 11.933], [5.046, 9.008, 14.019], [9.304, 4.631, 7.944], [4.519, 5.859, 5.118], [5.155, 7.275, 5.64], [0.322, 10.137, 7.135], [10.416, 9.948, 16.226], [5.25, 8.3, 10.388], [6.736, 7.377, 5.257], [0.937, 1.038, 14.411], [4.384, 8.617, 5.219], [4.37, 9.854, 7.765], [3.189, 1.283, 12.978], [9.732, 3.47, 10.368], [10.068, 3.121, 11.904], [8.979, 3.137, 5.794], [7.64, 9.405, 16.219], [10.008, 3.449, 8.829], [4.4, 9.232, 12.54], [10.186, 4.629, 12.513], [3.655, 3.0, 22.362], [1.782, 6.841, 19.665], [8.898, 1.589, 21.877], [3.657, 1.628, 23.836], [1.908, 4.118, 22.06], [5.452, 9.956, 18.321], [0.156, 3.003, 22.358], [7.239, 2.729, 20.238], [5.363, 1.083, 19.784], [3.989, 4.45, 16.76], [5.403, 1.589, 21.876], [3.653, 6.887, 23.807], [3.432, 0.289, 19.534], [0.544, 6.191, 17.924], [8.088, 1.805, 15.363], [1.91, 9.374, 22.048], [5.238, 6.923, 19.472], [3.425, 5.62, 19.679], [7.155, 4.448, 23.881], [0.243, 5.509, 20.203], [3.652, 4.445, 23.882], [0.158, 8.258, 22.328], [5.403, 5.596, 23.446], [8.904, 4.115, 22.066], [8.824, 0.216, 18.132], [3.661, 9.684, 23.866], [8.908, 0.333, 23.454], [0.073, 9.573, 18.448], [5.403, 4.116, 22.07], [0.157, 4.448, 23.875], [7.158, 8.254, 22.332], [4.042, 3.969, 18.75], [0.154, 6.888, 23.8], [5.401, 6.843, 21.854], [3.651, 2.674, 20.256], [9.091, 6.816, 19.776], [5.412, 9.372, 22.051], [1.908, 6.847, 21.85], [0.333, 4.196, 16.356], [5.475, 2.471, 18.352], [7.152, 1.63, 23.838], [0.16, 9.685, 23.866], [0.157, 1.629, 23.827], [8.891, 1.42, 19.801], [3.659, 8.255, 22.33], [7.152, 6.888, 23.809], [7.228, 3.742, 18.385], [3.682, 8.111, 20.124], [2.245, 6.009, 16.038], [8.581, 5.228, 18.728], [8.899, 6.844, 21.851], [7.162, 9.685, 23.872], [5.797, 5.053, 19.065], [1.737, 8.428, 18.331], [0.166, 8.109, 20.24], [1.907, 5.596, 23.439], [0.151, 0.286, 20.072], [7.153, 3.002, 22.363], [0.165, 2.825, 20.209], [7.371, 9.313, 18.393], [8.905, 5.596, 23.441], [6.464, 1.141, 12.571], [7.106, 7.814, 20.072], [5.41, 0.334, 23.455], [1.911, 1.591, 21.875], [10.48, 4.221, 18.627], [8.908, 9.373, 22.049], [1.911, 0.334, 23.452], [6.654, 7.458, 17.552], [1.822, 1.589, 19.712], [3.538, 9.283, 18.082], [9.043, 2.781, 18.275], [1.98, 3.463, 18.34], [5.516, 2.578, 14.889], [2.392, 3.745, 14.248], [8.277, 10.455, 11.047], [1.286, 0.74, 17.929], [8.858, 2.195, 12.446], [2.914, 9.827, 16.288], [2.297, 3.796, 16.131], [9.089, 8.17, 18.303], [3.999, 6.515, 15.852], [0.586, 6.239, 14.242], [1.604, 0.466, 16.058], [5.848, 5.186, 13.423], [7.246, 4.105, 13.868], [8.813, 0.126, 15.438], [4.027, 5.724, 13.995], [8.95, 6.707, 15.773], [7.189, 0.154, 20.014], [7.245, 7.449, 15.763], [4.109, 8.067, 14.972], [7.161, 3.939, 16.468], [4.951, 1.459, 13.573], [2.67, 2.021, 16.208], [0.245, 6.047, 16.015], [6.526, 8.331, 14.139]]}, "structure_after_r2SCAN": {"cell_angstrom": [10.5, 10.5, 29.0], "elements": "Si O Si Si Si O O Si O O Si O O O O O Si O Si O O O O Si O Si Si O O O O Si O O O Si Si Si O O O Si Si Si Si O Si O O O O O O Si O O Si O O O O O O O O O Si O O Si O O Hf Hf O O O O Hf O Hf O O O O O O O Hf O O O O Hf Hf O O O Hf Hf O O Hf Hf O O O Hf O O O O O O O Hf Hf O Hf O O O O O O O O Hf O Hf O Hf Hf O O Hf O Hf O Hf O Hf Hf O O O O O O O O Ta O Ti O Ti Ti O Ti O O O Ta O O Ti O Ti O", "tags": "0001010000011000011101010110001101000011101101101010110000110100111010112122212111221112112122221221222122112211222122111122111212112112212211111111111111111111111111111", "positions_angstrom": [[4.517, 4.554, 6.109], [3.075, 4.313, 6.802], [4.161, 9.939, 6.126], [6.317, 7.348, 10.684], [8.043, 7.101, 6.191], [4.177, 0.344, 10.172], [4.951, 3.144, 5.452], [3.866, 0.668, 8.607], [1.1, 3.578, 8.469], [8.564, 9.489, 8.557], [5.426, 1.963, 6.469], [10.301, 9.25, 10.361], [1.207, 10.41, 12.255], [9.339, 2.092, 8.197], [1.422, 2.11, 6.361], [8.844, 5.83, 5.595], [1.598, 0.598, 6.942], [6.181, 6.681, 12.176], [4.021, 9.403, 10.953], [7.764, 8.102, 10.597], [9.036, 8.365, 6.253], [4.521, 4.351, 12.806], [6.899, 2.22, 7.035], [1.626, 1.363, 12.877], [2.257, 0.732, 8.42], [7.985, 1.088, 12.424], [8.696, 9.385, 10.172], [7.51, 6.721, 7.689], [4.508, 1.939, 7.823], [8.569, 0.456, 6.3], [4.972, 0.449, 14.569], [0.572, 6.201, 12.781], [5.689, 4.797, 7.216], [3.877, 8.039, 17.766], [2.621, 10.382, 5.906], [6.006, 6.187, 7.988], [9.541, 4.578, 6.31], [8.461, 1.982, 6.816], [5.757, 6.661, 15.628], [6.005, 6.157, 9.606], [2.066, 5.667, 12.342], [9.264, 9.726, 7.09], [3.141, 5.033, 13.344], [6.902, 3.551, 15.293], [1.624, 3.633, 6.916], [2.51, 8.822, 10.732], [1.03, 9.045, 11.387], [5.227, 0.574, 5.654], [8.486, 10.761, 13.772], [0.638, 4.596, 6.051], [0.902, 2.596, 12.095], [5.017, 7.252, 7.267], [0.535, 7.685, 12.137], [4.906, 9.429, 14.051], [9.304, 4.631, 7.944], [4.519, 5.859, 5.118], [5.155, 7.275, 5.64], [0.322, 10.137, 7.135], [10.204, 10.647, 16.416], [5.144, 8.412, 10.377], [6.736, 7.377, 5.257], [1.069, 1.308, 14.391], [4.384, 8.617, 5.219], [4.37, 9.854, 7.765], [3.214, 1.694, 12.845], [9.685, 3.575, 10.348], [10.019, 3.408, 11.902], [8.979, 3.137, 5.794], [7.368, 10.036, 16.375], [10.008, 3.449, 8.829], [4.344, 9.476, 12.539], [10.086, 4.953, 12.409], [3.358, 3.747, 22.544], [1.483, 7.513, 19.838], [8.601, 2.336, 22.058], [3.36, 2.375, 24.018], [1.611, 4.865, 22.241], [5.132, 10.629, 18.559], [-0.141, 3.75, 22.539], [6.942, 3.441, 20.413], [5.114, 1.794, 20.006], [3.666, 5.097, 16.93], [5.107, 2.336, 22.058], [3.356, 7.634, 23.989], [3.212, 1.004, 19.939], [0.339, 6.783, 18.07], [8.018, 2.36, 15.455], [1.613, 10.122, 22.23], [4.939, 7.662, 19.544], [3.138, 6.342, 19.817], [6.859, 5.195, 24.062], [-0.075, 6.228, 20.378], [3.355, 5.192, 24.064], [-0.138, 9.005, 22.51], [5.107, 6.343, 23.628], [8.607, 4.862, 22.247], [8.58, 0.88, 18.337], [3.364, 10.431, 24.048], [8.611, 1.08, 23.636], [-0.191, 10.232, 18.65], [5.106, 4.863, 22.252], [-0.139, 5.195, 24.056], [6.861, 9.001, 22.514], [3.75, 4.673, 18.934], [-0.142, 7.635, 23.982], [5.104, 7.59, 22.036], [3.352, 3.435, 20.458], [8.767, 7.521, 19.958], [5.116, 10.119, 22.233], [1.611, 7.594, 22.032], [0.073, 4.793, 16.539], [5.166, 3.171, 18.559], [6.856, 2.377, 24.019], [-0.137, 10.432, 24.048], [-0.14, 2.376, 24.009], [8.623, 2.119, 19.986], [3.363, 9.002, 22.511], [6.856, 7.635, 23.99], [6.934, 4.434, 18.572], [3.382, 8.832, 20.264], [1.963, 6.662, 16.078], [8.292, 5.919, 18.902], [8.603, 7.591, 22.032], [6.865, 10.432, 24.053], [5.502, 5.776, 19.183], [1.44, 9.02, 18.474], [-0.14, 8.833, 20.407], [1.61, 6.343, 23.62], [-0.106, 1.024, 20.213], [6.856, 3.749, 22.545], [-0.106, 3.539, 20.401], [7.074, 10.018, 18.567], [8.608, 6.343, 23.622], [6.416, 1.522, 12.524], [6.816, 8.545, 20.25], [5.114, 1.081, 23.637], [1.614, 2.338, 22.056], [10.198, 4.905, 18.815], [8.611, 10.12, 22.23], [1.614, 1.081, 23.634], [6.359, 8.155, 17.78], [1.578, 2.28, 19.906], [3.146, 10.092, 18.376], [8.763, 3.465, 18.47], [1.694, 4.059, 18.514], [5.432, 2.951, 14.954], [2.257, 4.221, 14.434], [8.226, 10.671, 11.09], [1.382, 1.102, 18.196], [8.824, 2.483, 12.475], [2.798, 10.387, 16.41], [2.01, 4.39, 16.298], [8.802, 8.845, 18.471], [3.764, 7.146, 16.048], [0.204, 6.473, 14.329], [1.47, 0.963, 16.141], [5.711, 5.711, 13.612], [7.107, 4.651, 14.08], [8.597, 0.646, 15.536], [3.904, 6.204, 14.185], [8.744, 7.374, 15.981], [6.928, 0.864, 20.197], [7.015, 8.046, 15.99], [3.9, 8.602, 15.024], [6.888, 4.386, 16.646], [4.928, 1.917, 13.529], [2.304, 2.607, 16.417], [0.028, 6.636, 16.135], [6.378, 8.753, 14.267]]}, "run_times": ["melt and quench of 2 cells with the learned potential PET-MAD, 64 runs (169 atoms): 2,321 to 8,262 s each on 4 vCPUs (AMD EPYC, Intel Xeon).", "r²SCAN relaxation, 128 runs (169 atoms): 108 to 1,834 s each on 16 vCPUs (AMD EPYC, Intel Xeon).", "HSE06 single point, 4 runs (169 atoms): 456 to 996 s each on 16 vCPUs (AMD EPYC, Intel Xeon)."]}